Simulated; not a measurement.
{"property": "adsorption energy", "adsorbate": "C4F6", "adsorbate_name": "hexafluorobutadiene", "adsorbate_formula": "C4F6", "surface": "bare Ta(110)", "series": ["Adsorption of the fluorocarbons on bare Ta(110), changing the carbon frame", "Adsorption of C4F6 on the close-packed faces of bare metals, changing the metal"], "definition": "The energy of the slab with one adsorbate, less those of the relaxed clean slab and the free adsorbate, so that a negative one means binding. It has no zero-point, thermal or spin–orbit term.", "method": "Plane-wave PAW DFT, with a dipole correction and Gaussian smearing of 0.2 eV, extrapolated to none. r²SCAN+rVV10 relaxed the slabs at a cutoff of 570 eV with a shifted 3×3 mesh. rev-vdW-DF2 and vdW-DF2 each relaxed the lowest structure and its references again, with no search of its own (so a looser form may be lower in it) and with the slab scaled to its own lattice, at 510 eV (570 for vdW-DF2). The free adsorbate is in a box, at Γ with 0.01 eV of smearing, relaxed from a conformer that the learned potential OrbMol chose. The DFT code's cutoffs are the middle of a smooth edge, and its single points have its search for lower electronic states. The slab's runs have no spin.", "slab": "The slab was cut from the bulk crystal, with 4 atomic layers. The lowest 2 are held at the bulk's places. Its cell has 64 Ta, and one adsorbate on one side, which is 0.81 per nm².", "search": "The learned potential PET-MAD with D3 and another learned potential proposed poses from 240 starts and 64 further moves. DFT took a few steps in 17 trials, and went on to relax 6. The search was for the whole molecule, and didn't look for its reactions, whose products may lie much lower. Starts were put in contact, so a barrier may lie between the gas and a structure here.", "known_errors": "Against 16 measured energies of NH₃ and small organic molecules on Cu, Ag, Au and Pt, r²SCAN+rVV10 failed our check. It missed them by 0.22 eV on average (31% of their mean), always binding too strongly, and changes between like cases by 0.22 eV (42%). The other methods' errors in the energies were 11% in rev-vdW-DF2, 34% in vdW-DF2 and 55% in RPBE (4 cases). None of those adsorbates had F. Against the RPA on its own structures, on Cu, Ru, Mo and TiN, r²SCAN+rVV10 bound molecules more strongly by 0.42 eV on average (44%, in 38 cases), and atoms and radicals by 0.45 eV (12%, in 17). rev-vdW-DF2 did so by 21% and 13%. In 70 random cases, two searches that were at least as thorough as this one differed by over 0.05 eV in five (by up to 1.2 eV, or about 50%), and in a sixth only one of them found a minimum with the molecule whole. So a lower structure is missed in a few per cent or more. In 25 cases, 1.3 to 2 times the area moved the energy by 0.02 eV on average (1%), and 0.19 at most. On ten metallic faces two more held layers moved CO's and O's energies by 0.06 eV on average (2%), and by 0.13 at most.", "adsorption_energy_eV": {"r²SCAN+rVV10": -0.55, "rev-vdW-DF2": -0.38, "vdW-DF2": -0.36}, "agreement": "The 3 functionals agree on the sign. They span 0.19 eV, or 35% of r²SCAN+rVV10's value.", "lower_product_from_another_start": {"about": "So in r²SCAN+rVV10 the whole adsorbate is at best metastable. The barrier to this wasn't calculated and may be high, and other products may lie lower.", "binding": "It is split into 4 × F (bonded to the surface's Ta) and C4F2 (bonded to the surface's Ta). Within the adsorbate 4 C–F bonds opened.", "energy_from_the_same_zero_eV": {"r²SCAN+rVV10": -15.91, "rev-vdW-DF2": -14.11, "vdW-DF2": -13.59}}, "log10_of_the_desorption_rate_per_s": {"about": "Only an estimate, which takes the binding energy for the barrier. Its prefactor of 1e16 per second is assumed, and could be off by two or three powers of ten. Each 0.1 eV of error in the energy is about another, and r²SCAN+rVV10 mostly binds too strongly, so the true rate is probably higher, and may lie outside the range. A reaction may come first.", "150 °C": {"r²SCAN+rVV10": 9, "range_over_the_functionals": [9, 12]}, "300 °C": {"r²SCAN+rVV10": 11, "range_over_the_functionals": [11, 13]}}, "in_r²SCAN+rVV10": {"geometry": {"about": "A bond here is a distance within 0.4 Å of the sum of two covalent radii, or 0.3 Å with H.", "binding": "1 of its F is bonded to 1 Ta of the surface.", "bonds_to_the_surface": {"adsorbate F (which had bonds to 1 C) to surface Ta": {"ang": [2.54], "bond_index_ICOBI": [0.1]}}, "height_of_its_lowest_F_over_the_outermost_Ta_ang": 2.61, "its_most_changed_bonds_free_and_adsorbed_ang": {"C–F": [[1.349, 1.378], [1.312, 1.306], [1.309, 1.304], [1.308, 1.304]]}, "largest_move_in_the_slab_but_for_H_ang": {"Ta": 0.08}, "shortest_distance_to_its_periodic_images_ang": 6.52}, "parts_of_the_energy_eV": {"straining_the_slab": 0.03, "straining_the_adsorbate": 0.04, "joining_the_two_in_those_shapes": -0.62}, "rVV10's_term_within_the_whole_eV": -0.4, "bader_charges_e": {"net_on_the_adsorbate's_atoms": -0.14, "at_its_closest_bonds_before_and_after": {"adsorbate F (which had bonds to 1 C)": [-0.65, -0.7], "surface Ta": [-0.13, 0.04]}}, "dipole_of_the_free_adsorbate_debye": 1.0, "work_function_clean_and_covered_eV": [4.98, 4.43], "d_band_centre_of_the_clean_site_from_the_fermi_level_eV": {"Ta": 1.24}, "structure": {"about": "In Å, from the slab's nearest atom, with z along the outward normal.", "cell_ang": [[11.41, 0.0, 0.0], [-3.803, 10.757, 0.0], [0.0, 0.0, 28.0]], "adsorbate": ["F 1.49 -4.35 3.68", "C 0.57 -3.45 3.46", "F -0.62 -3.97 3.35", "C 0.82 -2.13 3.44", "F 2.09 -1.73 3.60", "C -0.17 -1.10 3.36", "F 0.13 -0.04 2.53", "C -1.35 -1.04 3.98", "F -2.24 -0.11 3.76", "F -1.75 -1.92 4.86"], "nearest_atoms_of_the_slab": ["Ta 0.00 0.00 0.00", "Ta 0.97 -2.71 -0.09", "Ta -0.94 -5.39 -0.09", "Ta 2.88 0.00 -0.09", "Ta -1.90 -2.69 -0.10", "Ta -2.85 0.00 -0.09", "Ta 1.91 -5.38 -0.08", "Ta -0.94 2.69 -0.09", "Ta 3.82 -2.70 -0.08", "Ta 1.91 2.69 -0.10"]}}, "as_the_other_functionals_relaxed_it": {"rev-vdW-DF2": {"lattice_longer_by_percent": 0.2, "binding": "Its F is near enough to the surface's Ta for a long or partial bond.", "distance_from_its_F_to_Ta_ang": 2.82}, "vdW-DF2": {"lattice_longer_by_percent": 2.7, "binding": "No atom of it is within bonding distance of the surface, and it has no ordinary hydrogen bond.", "distance_from_its_F_to_Ta_ang": 3.13}}, "orbital_levels_from_the_vacuum_eV": {"about": "An empty level within 1.2 eV of the vacuum is left out.", "r²SCAN+rVV10": {"free_adsorbate": {"highest_filled": -6.39, "lowest_empty": -1.8}}}, "runs_below": "They are those on the slab with its adsorbate, and any that ran out of memory. The references' had like inputs, and are left out with their warnings. The first steps were stopped after six on purpose, which the DFT code can call a failure.", "run_times": ["relaxations with a learned potential, and not DFT (74 atoms): 39 s on one shared H100.", "search for poses with the learned potential PET-MAD-S 1.6.0 and D3 (74 atoms): 519 s on 16 vCPUs (Intel Xeon).", "run in the DFT code that needed more memory, 18 runs: 154 to 841 s each on 8 vCPUs (AMD EPYC, Intel Xeon).", "r²SCAN+rVV10 first steps from several poses in the DFT code, 5 runs (74 atoms): 865 to 2,825 s each on 16 vCPUs (AMD EPYC, Intel Xeon).", "r²SCAN+rVV10 relaxation, 6 runs (74 atoms): 922 to 5,349 s each on 16 vCPUs (AMD EPYC, Intel Xeon).", "r²SCAN+rVV10 single point, 2 runs (74 atoms): 1,052 to 1,227 s each on 16 vCPUs (Intel Xeon).", "rev-vdW-DF2 relaxation, 2 runs (74 atoms): 431 to 785 s each on 16 vCPUs (AMD EPYC).", "rev-vdW-DF2 single point, 2 runs (74 atoms): 152 to 235 s each on 16 vCPUs (Intel Xeon).", "vdW-DF2 relaxation, 2 runs (74 atoms): 962 to 1,280 s each on 16 vCPUs (Intel Xeon).", "vdW-DF2 single point, 2 runs (74 atoms): 144 to 222 s each on 16 vCPUs (AMD EPYC, Intel Xeon)."]}